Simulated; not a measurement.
{"formula": "Ti5Ru", "space_group": "P6_3/mmc", "property": "Mössbauer parameters", "of": {"nucleus": "99Ru"}, "method": {"name": "r²SCAN", "program": "dft", "known_error": "In our tests its isomer shifts missed 11 measured ones by 0.06 mm/s on average, of a range of 1.9."}, "notes": ["The parameters are for atoms at rest. Velocities are for the γ ray of 89.4 keV. The coupling is eQVzz, for the excited level's tabulated quadrupole moment Q of +231 mb (Stone, IAEA, INDC(NDS)-0833, 2021).", "The hyperfine field rests on the calculated magnetic order, leaves out its orbital and dipolar parts, which can be as large, and isn't given as a value. In our tests on two oxides, with parallel spins, it was 0.9 and 2.9 times the measured one.", "The isomer shift is against Ru metal, from the density at the nucleus by a straight line that is fitted to the measured shifts of 11 sites. Four of those are complex ions, which we calculated in salts of our own choice. We haven't compared this nucleus's calculated couplings with measured ones.", "The gradients are those of the magnetic state, whose order, uneven filling of the orbitals or slight distortion can give a site a gradient or an asymmetry that the structure's symmetry forbids."], "caution": "The crystal's structure or ground state is in some doubt; see the notes after the results.", "structure": {"cell": {"a": 5.471, "c": 7.756}, "sites": [["Ti", "4f", "1/3", "2/3", 0.069], ["Ti", "6h", 0.8291, 0.6582, 0.25], ["Ru", "2a", 0, 0, 0]], "relaxed_in": "r²SCAN", "starting_structure": "a calculated one from the Open Quantum Materials Database"}, "values": {"sites": {"Ru": {"isomer_shift_mm_per_s": 0.31, "quadrupole_coupling_mm_per_s": 1.07, "Vzz_1e21_V_per_m2": 13.8, "asymmetry": 0, "Vzz_axis": "along c", "contact_hyperfine_field_T": null}}}, "ground_state": {"method": "r²SCAN", "program": "dft", "energy_above_hull_meV_per_atom": 119, "magnetic_order": "ferromagnetic"}, "notes_on_the_results": {"notes": ["At Ru the calculation gives a contact hyperfine field of −7.4 T, counted as positive along the crystal's net spin moment.", "By Löwdin's projections, Ru's d orbitals hold 7.55 electrons, and dxy + dx²−y² − (dxz + dyz)/2 − dz² is −0.11, with z along the axis of Vzz. These counts move charge from anions to cations, so they compare only between sites with like neighbours, and to about 0.03 electron. A positive imbalance makes Vzz more positive, but uneven p orbitals, which aren't counted, often outweigh it.", "The remaining notes are on the crystal's structure and ground state.", "Another structure of this formula, one from Alexandria in space group P4/mmm, lies 62 meV per atom below the crystal.", "DFT often gives a metal weak moments that the real one lacks, so this one's may not be real."]}, "run_times": {"this_property": ["r²SCAN single point with electric field gradients, 2 runs (12 atoms, spin-polarised): 16 s (567 k-points) and 26 s (1,152 k-points) on 16 vCPUs (AMD EPYC).", "r²SCAN single point (12 atoms, 567 k-points, spin-polarised): 16 s on 16 vCPUs (AMD EPYC).", "Together these used 15 vCPU-minutes."]}}